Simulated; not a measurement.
{"formula": "CaScSn6", "space_group": "P4/mmm", "property": "Bader charges", "method": {"name": "r²SCAN, with Bader's analysis of the density", "program": "our DFT code", "known_error": "In our tests on over 100 crystals, our DFT code's and VASP's mean charges of an element differed by 0.01 e in the median, and by about 0.3 e at most, in perchlorates, where our DFT code's match a calculation with all the electrons."}, "notes": ["Sites are numbered by element in the order of the structure's list, and are given only where an element's atoms differ by 0.05 e or more.", "A Bader charge is not an oxidation state: in a salt it's usually smaller, and in an alloy it also counts how the atoms share the space.", "Our own script averages the atoms' charges, and gives any maximum of the density on a bond between two like atoms of a non-metal or metalloid to those atoms.", "Electrons between the atoms, as in an electride, count as an atom's unless the density has a maximum there.", "The values leave out spin–orbit coupling.", "The remaining notes are on the crystal's structure and ground state.", "r²SCAN puts grey tin, the reference for Sn, about 0.1 eV per atom too far below white tin, the metal (against the real difference in Mehl et al., arXiv:2010.07168). So a metal's formation energy can be about 0.1 eV too high for each Sn atom, as our fit to measured intermetallics also finds, with a wide scatter. That changes its energy above the hull only where elemental Sn is a competing phase."], "values": {"mean_charges_e": {"Ca": 1.34, "Sc": 1.44, "Sn": -0.46}, "charges_of_unlike_sites_e": {"Sn1": -0.46, "Sn2": -0.41, "Sn3": -0.48}, "mean_basin_volumes_Å3": {"Ca": 14.3, "Sc": 13.5, "Sn": 29.2}}, "structure": {"cell": {"a": 4.694, "c": 9.214}, "sites": [["Ca", "1a", 0, 0, 0], ["Sc", "1b", 0, 0, 0.5], ["Sn", "1c", 0.5, 0.5, 0], ["Sn", "1d", 0.5, 0.5, 0.5], ["Sn", "4i", 0, 0.5, 0.2587]], "relaxed_in": "r²SCAN", "starting_structure": "a calculated one from the Alexandria database"}, "ground_state": {"method": "r²SCAN", "program": "our DFT code", "energy_above_hull_meV_per_atom": 88, "magnetic_order": "none"}, "run_times": {"this_property": ["Our DFT code, r²SCAN single point with Bader charges (8 atoms, 432 k-points): 21 s on 4 vCPUs (AMD EPYC)."]}}